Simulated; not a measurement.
{"formula": "CaSnSiO5", "space_group": "C2/c", "property": "the elastic constants, and the bulk, shear and Young's moduli", "method": {"name": "small strains, starting from the crystal as relaxed in r²SCAN", "program": "VASP 6.6.1", "run_in": "r²SCAN", "as_run": ["VASP strained the relaxed crystal, in r²SCAN."], "in_general": "The cell is strained slightly along each independent direction, its atoms are relaxed, and the elastic constants are read from the stresses, in the ground state's own method and magnetic order. The moduli are Hill's means for a dense polycrystal at 0 K. They say how a perfect crystal gives at first, and nothing of when it yields or breaks. Our DFT code, VASP or ABINIT gives the forces and stresses, and our own scripts fit the constants to them. Outside our DFT code they also relax the atoms, and they correct VASP's stress for its cutoff."}, "notes": ["VASP strained the relaxed crystal, in r²SCAN."], "caution": "Some of these results are doubtful; see the notes after them.", "structure": {"cell": {"a": 6.698, "b": 8.901, "c": 7.173, "beta": 113.5}, "sites": [["Ca", "4e", 0, 0.337, 0.25], ["Sn", "4a", 0, 0, 0], ["Si", "4e", 0, 0.6812, 0.25], ["O", "4e", 0, 0.0878, 0.25], ["O", "8f", 0.1094, 0.2132, 0.6281], ["O", "8f", 0.175, 0.4335, 0.9124]], "relaxed_in": "r²SCAN", "starting_structure": "a measured one from the Crystallography Open Database"}, "values": {"bulk_modulus_in_GPa": null, "shear_modulus_in_GPa": null, "Young's_modulus_in_GPa": null}, "notes_on_the_results": {"notes": ["Stiffness: a strain of about 1% moves atoms by up to 0.19 Å, too far for the stresses to be taken as linear in it, so there are no reliable elastic constants. The crystal is very soft along that motion, or unstable. Atoms of the site Ca move furthest, one of them roughly along c, under the strain ε₅ = −1.5%, ε₆ = +1.5% (x along a and y in the plane of a and b).", "A linear fit to the stresses all the same gives, in GPa, C₁₁ = 186, C₁₂ = 74.2, C₁₃ = 62.4, C₂₂ = 321, C₂₃ = 92.9, C₃₃ = 212, C₄₄ = 41.6, C₅₅ = 85.0, C₆₆ = 24.5, C₁₅ = 39.0, C₂₅ = 4.4, C₃₅ = −13.8, C₄₆ = 33.2 (atoms relaxed under strains of about 1%, x along a and y in the plane of a and b). By those the crystal would be mechanically unstable. These numbers may be far off, and don't count as results."]}, "run_times": {"this_calculation": ["The learned potential PET-OMat, finite-difference Hessian to precondition DFT's relaxation, 8 runs (16 atoms): 10 to 12 s each on 4 vCPUs (AMD EPYC), summing to 89 s.", "VASP, r²SCAN relaxation in a fixed cell for the elastic constants, 8 runs (16 atoms, 100 k-points): from 4.7 min (3 steps) to 17 min (6 steps) on 16 vCPUs, summing to 76 min.", "Together these used 20 vCPU-hours."]}}